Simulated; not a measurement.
{"formula": "MgTa4Ir5", "space_group": "P4/mmm", "property": "optical response and colour of a metal", "method": {"name": "r²SCAN", "program": "dft", "known_error": "In our tests on 21 metals, its reflectance near 633 nm missed the measured one by 4 percentage points in the median, but by 19 to 28 in copper, TiN and AuAl₂, and in an earlier test by 38 in VN."}, "notes": ["The spectrum is that of independent particles, without local fields or spin–orbit coupling. The free electrons' damping isn't calculated, but taken as 0.1 eV. The transitions between bands are smeared by 0.1 eV, and their lifetimes, which would smooth peaks and dips, are left out.", "A reflectance is a flat surface's at normal incidence, and the colour is that of its mirror reflection in daylight. They and ε are means over polarisations. The film is free-standing and has that mean ε, and the sunlight is AM1.5G. The sphere is far smaller than the wavelength, and a value for a range is a mean over photon energy.", "The lowest plasmon is taken as the first energy at which ε₁ rises through zero with an ε₂ under 2, or under 5 if that zero is sharp. The strongest peak of energy loss can lie far higher. Over 8 eV ε₁ often grazes zero, so the plasmon can be many eV wide, and another zero could have counted. Its energy hasn't been tested against measurement."], "values": {"unscreened_plasma_energy_of_free_electrons_eV": 6.38, "least_unscreened_plasma_energy_over_polarisations_eV": 5.85, "polarisation_of_plasmon_and_onset": "across c", "lowest_plasmon_eV": 15.22, "interband_onset_eV": null, "reflectance_percent": {"450 nm": 54, "550 nm": 51, "633 nm": 47, "650 nm": 47}, "permittivity_at_633_nm": {"ε1": 9.3, "ε2": 18}, "interband_ε2": {"0.5 eV": 45, "0.75 eV": 20, "1 eV": 11, "1.25 eV": 8.9, "1.5 eV": 12, "2 eV": 18, "3 eV": 24, "5 eV": 12}, "colour_CIELAB": {"L*": 77, "a*": -2, "b*": -3, "C*": 4}, "sunlight_absorbed_by_an_opaque_piece_percent": 40, "daylight_through_a_10_nm_film_percent": 20, "width_of_hyperbolic_range_eV": 0.0, "absorption_of_a_small_sphere_in_water_um2_per_um3": {"400 to 700 nm": 10, "700 to 1350 nm": 7.4}, "mean_interband_ε2_from_800_to_2500_nm": 16}, "structure": {"cell": {"a": 2.914, "c": 18.505}, "sites": [["Mg", "1a", 0, 0, 0], ["Ta", "2g", 0, 0, 0.1919], ["Ta", "2g", 0, 0, 0.3977], ["Ir", "1d", 0.5, 0.5, 0.5], ["Ir", "2h", 0.5, 0.5, 0.098], ["Ir", "2h", 0.5, 0.5, 0.2951]], "relaxed_in": "r²SCAN", "starting_structure": "a calculated one from the Alexandria database"}, "ground_state": {"method": "r²SCAN", "program": "dft", "energy_above_hull_meV_per_atom": 45, "magnetic_order": "none"}, "notes_on_the_results": {"notes": ["The free electrons' plasma energy is 6.38 eV (6.6 across c and 5.9 along c). The plasmon is given for light polarised across c, where the crystal conducts best. That polarisation's ε₁ first rises through zero at 1.38 eV, but with an ε₂ of 13 that is too damped to count as a plasmon. The lowest zero that is sharp, or has little loss, is the plasmon at 15.22 eV.", "Up to 8 eV, the mean ε₂ of the transitions between bands has a local peak of 24 at 2.9 eV. For light polarised across c, the ε₂ of the transitions between bands is already over 1 at 0.3 eV, the lowest energy that is looked at, so no onset is given. A clear window, in which it stays under 1 just above the plasmon, is looked for only where the plasmon lies under 5 eV.", "Between 0.5 and 5 eV, a small sphere of it in water absorbs with its most prominent peak at 1.47 eV, where its cross-section for each volume is 11 μm² per μm³ and ε is −5.6 + 11i for the polarisation that absorbs most. By 5 eV that cross-section has risen further, to 43. The sphere's plasmon needs ε₁ near −3.5 and a small ε₂.", "From 3.00 eV to 5.36 eV, ε₁ is negative for one polarisation and positive for another, and that is the widest of several such stretches. But to count as hyperbolic it has to be larger in size than ε₂ in both, and no such range is 0.05 eV wide. Within that stretch it comes nearest at 4.48 eV, where ε is −3.5 + 14i across c and 4.1 + 16i along c."]}, "run_times": {"this_property": ["r²SCAN single point with independent-particle optics (10 atoms, 484 k-points, 242-point k-mesh for the optics, 171 bands, k·p interpolation between the k-points): 2.3 min on 4 vCPUs (AMD EPYC)."]}}